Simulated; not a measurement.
{"formula": "ZnNiP2O7", "space_group": "P-1", "property": "relaxed structure and formation energy", "method": {"name": "r²SCAN+U (U = 2.4 eV on Ni)", "program": "dft", "known_error": "On oxides and halides with a U in our tests, it missed measured formation enthalpies by 0.03 eV per atom and volumes by 1% on average. Its competing phases and elements may have used any of our builds. Put on one zero, their energies agreed within 0.13 meV per atom in nine of ten, but about one magnetic run in fifty ended in another state."}, "notes": ["A learned potential took the relaxation's first steps, and DFT finished it. No distortion of lower symmetry was looked for, except any that an order of spins or orbitals brings, so the crystal may be unstable against one.", "The hull is built from a list of measured and predicted phases of these elements, in the same method. Most of those were relaxed by a learned potential and then loosely by DFT, which in a few left the potential's cell as it was.", "The energies of the metals with a U, and of O₂, F₂ and Cl₂, each have a shift that is fitted to measured formation enthalpies.", "A label such as P1 counts that element's sites, in the structure's order.", "The formation energy is relative to hcp Zn, Ni's fitted energy, black P (measured enthalpies usually start from red P or else from white P, which lies higher) and O₂'s fitted energy.", "Its gap is called direct or indirect in the zone of the magnetic cell, which is twice as large as the crystal's primitive cell and folds its bands.", "In our tests on oxides of divalent Mn or Ni, the gap in r²SCAN with a U was mostly too narrow, by up to 1.8 eV.", "r²SCAN+U can choose the wrong magnetic order, or give one to a crystal that really has none."], "structure": {"cell": {"a": 6.115, "b": 6.356, "c": 6.639, "alpha": 67.75, "beta": 79.3, "gamma": 80.77}, "sites": [["Zn", "2i", 0.0584, 0.2224, 0.2799], ["Ni", "2i", 0.3496, 0.4036, 0.7256], ["P", "2i", 0.1459, 0.7097, 0.2684], ["P", "2i", 0.411, 0.859, 0.8268], ["O", "2i", 0.0125, 0.4203, 0.7844], ["O", "2i", 0.0267, 0.8692, 0.3862], ["O", "2i", 0.2553, 0.8814, 0.045], ["O", "2i", 0.2798, 0.7175, 0.7578], ["O", "2i", 0.3278, 0.5419, 0.3865], ["O", "2i", 0.3642, 0.2678, 0.0968], ["O", "2i", 0.4255, 0.102, 0.6785]], "relaxed_in": "r²SCAN+U (U = 2.4 eV on Ni)", "before_relaxation": {"source": "a calculated one from the Materials Project", "space_group": "P-1", "cell": {"a": 6.19, "b": 6.421, "c": 6.848, "alpha": 68.41, "beta": 78.9, "gamma": 80.92}, "sites": [["Zn", "2i", 0.0615, 0.2191, 0.2875], ["Ni", "2i", 0.344, 0.4057, 0.7185], ["P", "2i", 0.1521, 0.7073, 0.2717], ["P", "2i", 0.4073, 0.8559, 0.8301], ["O", "2i", 0.009, 0.4274, 0.7694], ["O", "2i", 0.0359, 0.87, 0.3856], ["O", "2i", 0.2581, 0.8722, 0.0501], ["O", "2i", 0.2758, 0.714, 0.7627], ["O", "2i", 0.3344, 0.5446, 0.3856], ["O", "2i", 0.3654, 0.2649, 0.1059], ["O", "2i", 0.4121, 0.0983, 0.6882]]}}, "values": {"formation_energy_eV_per_atom": -2.181, "energy_above_hull_meV_per_atom": 13, "band_gap_eV": 4.29, "gap_is_direct": true, "least_direct_gap_eV": 4.29, "density_g_per_cm3": 4.24, "volume_Å3_per_atom": 10.62, "magnetic_order": "antiferromagnetic", "kind_of_order_is_decided_in_this_method": true, "net_moment_μB_per_formula_unit": 0.0, "dimensions_of_bonding": 3, "is_polar": false, "nearest_neighbours_Å": {"P–O": 1.49, "Ni–O": 2.01, "Zn–O": 2.03}, "neighbours": {"Zn": "5 O at 2.03 to 2.13 Å", "Ni": "6 O at 2.01 to 2.30 Å [NiO₆ octahedron, uneven bonds, angles 80 to 101°]", "P1 and P2": "4 O at 1.49 to 1.62 Å", "O1 and O4": "1 P at 1.53 Å, 1 Ni at 2.02 to 2.06 Å and 1 Zn at 2.09 to 2.13 Å", "O2": "1 P at 1.52 Å and 2 Zn at 2.05 and 2.11 Å", "O3": "2 P at 1.57 and 1.62 Å (136° apart)", "O5": "1 P at 1.52 Å and 2 Ni at 2.01 and 2.11 Å", "O6": "1 P at 1.55 Å, 1 Zn at 2.03 Å (P–O–Zn 126°) and 1 Ni at 2.30 Å", "O7": "1 P at 1.49 Å and 1 Ni at 2.03 Å (P–O–Ni 134°)"}, "shortest_distances_of_other_pairs_Å": {"Ni–Ni": 3.12, "Zn–Ni": 3.15, "Zn–Zn": 3.26}, "lowest_mixture_of_other_formulas": [{"formula": "Ni2P2O7", "space_group": "P2_1/c", "share_of_atoms": 0.5, "formation_energy_eV_per_atom": -2.1, "structure_is_from": "the Materials Project"}, {"formula": "Zn2P2O7", "space_group": "Pbcm", "share_of_atoms": 0.5, "formation_energy_eV_per_atom": -2.282, "structure_is_from": "the Materials Project"}], "energy_above_that_mixture_meV_per_atom": 10}, "notes_on_the_results": {"notes": ["Through its 5 O, Zn shares edges with 1 Zn and 1 Ni, and corners with 1 Ni and 5 P. Through its 6 O, Ni shares edges with 1 Zn and 1 Ni, and corners with 1 Zn and 6 P. Through its 4 O, P1 shares corners with 3 Zn, 3 Ni and 1 P (P–O–P 136°). Through its 4 O, P2 shares corners with 2 Zn, 3 Ni and 1 P (P–O–P 136°).", "The crystal lies 13 meV per atom above another structure of this formula, one from the Materials Project in space group P2_1/c. That structure has a formation energy of −2.194 eV per atom and 10.8 Å³ per atom, and is listed with 44 atoms in its primitive cell. On its own mesh of k-points, that structure's gap is 4.3 eV in r²SCAN+U (a full calculation may find another magnetic order, and a gap that differs by about 1 eV).", "The Zn₂P₂O₇ in the mixture lies 3 meV per atom below a measured form, which is in space group C2/c (COD 2310787).", "Occupations of the d shells' natural orbitals, out of 1 for each spin, with U = 2.4 eV on Ni: Ni, majority 1.00 × 3, 0.99 × 2 and minority 1.00 × 3, 0.13, 0.10."]}, "run_times": {"relaxation_and_ground_state": ["The learned potential PET-OMat, first guess at the structure, which DFT may not use (22 atoms): 11 s on 4 vCPUs (AMD EPYC).", "r²SCAN+U single point, 23 runs (spin-polarised): from 9 s (22 atoms, 48 k-points, light settings) to 58 s (44 atoms, 90 k-points) on 16 vCPUs (AMD EPYC), summing to 6.0 min.", "r²SCAN+U single point (22 atoms, 48 k-points, light settings): 17 s on 4 vCPUs (AMD EPYC).", "r²SCAN+U relaxation (22 atoms, 48 k-points, spin-polarised, 7 steps): 22 s on 16 vCPUs (AMD EPYC).", "r²SCAN+U single point with band energies, 2 runs (44 atoms, 90 k-points, spin-polarised): 50 s (bands at 29 k-points) and 65 s (bands at 104 k-points) on 16 vCPUs (AMD EPYC).", "Together these used 2.2 vCPU-hours."]}}